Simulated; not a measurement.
{"formula": "YSc4Mg", "space_group": "P4/mmm", "property": "magnetic moments under pressure", "method": {"name": "r²SCAN, from cells of slightly less and more volume with the shape and atoms relaxed, at 0 K", "program": "dft", "known_error": "In our tests of r²SCAN on three strongly magnetic metals, the net moment's fall with pressure was within 12% of the measured one in two of them, but three times too small in YFe₂, and in 29 crystals whose d ln m/d ln V was 1 or more, another meta-GGA found no magnetic order in half, and typically differed by a factor of two in the rest."}, "notes": ["The remaining notes are on the crystal's structure and ground state.", "r²SCAN can give a metal moments that are too large, or that the real one lacks, and can choose the wrong order."], "caution": "The crystal's structure or ground state is in some doubt; see the notes after the results.", "values": {"log_moment_slope_with_log_volume": 0.31, "hydrostatic_bulk_modulus_GPa": 49.9}, "structure": {"cell": {"a": 3.542, "c": 12.381}, "sites": [["Y", "1a", 0, 0, 0], ["Sc", "2g", 0, 0, 0.3459], ["Sc", "2h", 0.5, 0.5, 0.1875], ["Mg", "1d", 0.5, 0.5, 0.5]], "relaxed_in": "r²SCAN", "starting_structure": "a calculated one from the Alexandria database"}, "ground_state": {"method": "r²SCAN", "program": "dft", "energy_above_hull_meV_per_atom": 76, "magnetic_order": "ferrimagnetic", "kind_of_order_is_decided_in_this_method": false}, "notes_on_the_results": {"notes": ["With 2% less and more volume (steps of 0.02 in ln V), and the shape and atoms relaxed, in the same magnetic order, the pressure changes by +1.03 and −0.96 GPa, which is a bulk modulus of 49.9 GPa. Each 1% of volume changes a by 0.31% and c by 0.38%.", "The integral of the spin density's size, which is 0.58 μB per atom, changes by −0.67% when squeezed and by +0.58% when stretched, so d ln m/d ln V is 0.31. The net moment changes by −0.027 and +0.032 μB per formula unit.", "The remaining notes are on the crystal's structure and ground state.", "The magnetic order is undecided, since the lowest states are too close to rank with confidence."]}, "run_times": {"this_property": ["r²SCAN relaxation in a fixed cell, 7 runs (6 atoms, 588 k-points, spin-polarised): from 11 s (1 step) to 23 s (4 steps) on 16 vCPUs (AMD EPYC), summing to 2.0 min."]}}